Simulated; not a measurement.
{"formula": "La2SiC", "space_group": "P1", "property": "relaxed structure and formation energy", "method": {"name": "r²SCAN", "program": "dft", "known_error": "On alloys and other crystals with few anions or none in our tests, it missed measured formation enthalpies by 0.05 eV per atom and volumes by 1.5% on average. Its competing phases and elements may have used any of our builds. Put on one zero, their energies agreed within 0.13 meV per atom in nine of ten, but about one magnetic run in fifty ended in another state."}, "notes": ["The hull is built from a list of measured and predicted phases of these elements, in the same method. Most of those were relaxed by a learned potential and then loosely by DFT, which in a few left the potential's cell as it was.", "The states at the Fermi level are averaged over about 0.1 eV.", "A label such as La1 counts that element's sites, in the structure's order.", "Our list of phases has no other structure of this formula, so none was compared."], "caution": "Some of these results are doubtful; see the notes after them.", "values": {"formation_energy_eV_per_atom": -0.553, "energy_above_hull_meV_per_atom": 23, "cohesive_energy_eV_per_atom": 5.59, "band_gap_eV": 0.0, "states_at_fermi_level_per_eV_per_atom": 0.51, "unenhanced_sommerfeld_coefficient_mJ_per_K2_per_mol_of_atoms": 1.19, "density_g_per_cm3": 5.48, "volume_Å3_per_atom": 24.07, "magnetic_order": "none", "dimensions_of_bonding": 3, "is_polar": true, "nearest_neighbours_Å": {"C–C": 1.31, "La–C": 2.64, "La–Si": 2.95}, "neighbours": {"La1": "4 C (2 at 2.72 to 2.73 and 2 at 3.11 to 3.26 Å), 3 Si (2 at 3.02 and 1 at 3.47 Å) and 8 La at 3.45 to 4.09 Å", "La2": "6 C (4 at 2.71 to 2.81 and 2 at 3.20 to 3.39 Å), 3 Si (1 at 3.38, 1 at 3.45 and 1 at 3.50 Å) and 11 La at 3.70 to 4.27 Å", "La3": "3 C (1 at 2.64, 1 at 2.82 and 1 at 2.93 Å), 4 Si at 3.04 to 3.50 Å and 9 La at 3.49 to 4.22 Å", "La4": "3 C (1 at 2.78, 1 at 2.99 and 1 at 3.00 Å), 4 Si at 2.99 to 3.44 Å and 7 La at 3.49 to 4.09 Å", "La5": "2 C at 2.65 and 2.75 Å (93° apart), 4 Si (2 at 3.04 to 3.06 and 2 at 3.45 to 3.46 Å) and 5 La at 3.44 to 3.89 Å [1 more C at 3.12 Å]", "La6": "3 C (1 at 2.91 and 2 at 3.00 Å), 3 Si (1 at 2.97, 1 at 2.98 and 1 at 3.00 Å) and 5 La at 3.45 to 3.96 Å", "La7": "3 C (1 at 2.71, 1 at 2.78 and 1 at 3.04 Å), 4 Si at 3.00 to 3.61 Å and 7 La at 3.46 to 4.04 Å", "La8": "2 C at 2.82 and 2.90 Å, 5 Si at 2.98 to 3.46 Å and 5 La at 3.61 to 3.98 Å", "La9 and La13": "1 C at 2.74 to 2.79 Å, 5 Si at 3.01 to 3.36 Å and 4 La at 3.58 to 3.88 Å", "La10": "2 C at 2.73 and 3.10 Å, 5 Si at 2.99 to 3.55 Å and 5 La at 3.55 to 3.96 Å", "La11": "3 C (1 at 2.70, 1 at 2.93 and 1 at 3.07 Å), 4 Si at 3.00 to 3.52 Å and 9 La at 3.54 to 4.22 Å", "La12": "2 C at 2.89 and 3.07 Å, 4 Si (3 at 2.95 to 3.02 and 1 at 3.42 Å) and 5 La at 3.45 to 3.95 Å", "La14": "4 C at 2.73 to 2.92 Å, 4 Si (1 at 3.01 and 3 at 3.40 to 3.53 Å) and 9 La at 3.60 to 4.24 Å", "La15": "3 C (1 at 2.82, 1 at 2.89 and 1 at 3.18 Å), 4 Si at 2.97 to 3.37 Å and 7 La at 3.44 to 4.14 Å", "La16": "5 C at 2.74 to 3.30 Å, 3 Si (1 at 3.01, 1 at 3.35 and 1 at 3.63 Å) and 10 La at 3.45 to 4.22 Å [1 more C at 3.91 Å]", "Si1, Si2, Si4 and Si7": "8 La at 2.97 to 3.61 Å", "Si3, Si5 and Si6": "8 La at 2.95 to 3.53 Å", "Si8": "8 La at 2.97 to 3.63 Å", "C1, C2, C4, C7 and C8": "1 C at 1.31 to 1.34 Å and 6 La at 2.65 to 3.20 Å", "C3": "1 C at 1.33 Å and 5 La (4 at 2.64 to 2.78 and 1 at 3.26 Å)", "C5 and C6": "1 C at 1.31 to 1.32 Å and 5 La at 2.71 to 3.18 Å"}, "lowest_mixture_of_other_formulas": [{"formula": "La4Si3", "space_group": "I-43d", "share_of_atoms": 0.583, "formation_energy_eV_per_atom": -0.762, "structure_is_by_analogy": true}, {"formula": "La4C7", "space_group": "P2_1/c", "share_of_atoms": 0.306, "formation_energy_eV_per_atom": -0.325, "structure_is_by_analogy": true}, {"formula": "LaC", "space_group": "P-1", "share_of_atoms": 0.111, "formation_energy_eV_per_atom": -0.287, "structure_is_from": "Alexandria"}], "energy_above_that_mixture_meV_per_atom": 23}, "structure": {"cell": {"a": 9.12, "b": 9.127, "c": 9.253, "alpha": 90.47, "beta": 90.35, "gamma": 90.1}, "sites": [["La", "1a", 0, 0, 0], ["La", "1a", 0.013, 0.4146, 0.8871], ["La", "1a", 0.1205, 0.0306, 0.3666], ["La", "1a", 0.1382, 0.3932, 0.4891], ["La", "1a", 0.2554, 0.7615, 0.7617], ["La", "1a", 0.2599, 0.6599, 0.1295], ["La", "1a", 0.3616, 0.2946, 0.13], ["La", "1a", 0.3891, 0.1668, 0.761], ["La", "1a", 0.5054, 0.5321, 0.5095], ["La", "1a", 0.5275, 0.9012, 0.3719], ["La", "1a", 0.6275, 0.5388, 0.8807], ["La", "1a", 0.6329, 0.9074, 1.0034], ["La", "1a", 0.7598, 0.1457, 0.623], ["La", "1a", 0.7759, 0.2711, 0.2554], ["La", "1a", 0.8961, 0.7763, 0.646], ["La", "1a", 0.8964, 0.6625, 0.2308], ["Si", "1a", 0.0781, 0.0884, 0.6959], ["Si", "1a", 0.1937, 0.7149, 0.4393], ["Si", "1a", 0.3232, 0.9733, 0.0674], ["Si", "1a", 0.4518, 0.2129, 0.4375], ["Si", "1a", 0.5709, 0.8414, 0.6918], ["Si", "1a", 0.5749, 0.596, 0.1984], ["Si", "1a", 0.6996, 0.2249, 0.9408], ["Si", "1a", 0.8286, 0.4675, 0.5647], ["C", "1a", 0.0226, 0.7124, 0.9251], ["C", "1a", 0.0523, 0.4094, 0.1774], ["C", "1a", 0.0725, 0.2722, 0.2194], ["C", "1a", 0.3273, 0.4694, 0.7452], ["C", "1a", 0.3188, 0.451, 0.8852], ["C", "1a", 0.8159, 0.9814, 0.3806], ["C", "1a", 0.8338, 0.9591, 0.2407], ["C", "1a", 0.878, 0.6874, 0.936]], "relaxed_in": "r²SCAN", "before_relaxation": {"source": "a guess, made by putting other elements into another crystal's structure, and relaxing or resizing it with learned potentials", "space_group": "P1", "cell": {"a": 9.061, "b": 9.064, "c": 9.193, "alpha": 89.98, "beta": 89.89, "gamma": 89.89}, "sites": [["La", "1a", 0, 0, 0], ["La", "1a", 0.0042, 0.3911, 0.8771], ["La", "1a", 0.1178, 0.0128, 0.3647], ["La", "1a", 0.1362, 0.3812, 0.4839], ["La", "1a", 0.2494, 0.7507, 0.7554], ["La", "1a", 0.2532, 0.6355, 0.1184], ["La", "1a", 0.3645, 0.2723, 0.1206], ["La", "1a", 0.3821, 0.151, 0.7548], ["La", "1a", 0.4966, 0.5176, 0.4972], ["La", "1a", 0.5182, 0.8816, 0.3622], ["La", "1a", 0.6139, 0.521, 0.8661], ["La", "1a", 0.6349, 0.8816, 0.9983], ["La", "1a", 0.7481, 0.1299, 0.6206], ["La", "1a", 0.7632, 0.2548, 0.2505], ["La", "1a", 0.8857, 0.7674, 0.6376], ["La", "1a", 0.8909, 0.6449, 0.24], ["Si", "1a", 0.0715, 0.075, 0.6899], ["Si", "1a", 0.1922, 0.7063, 0.4342], ["Si", "1a", 0.3217, 0.9516, 0.0598], ["Si", "1a", 0.4414, 0.1942, 0.4284], ["Si", "1a", 0.5588, 0.828, 0.6833], ["Si", "1a", 0.5747, 0.5678, 0.188], ["Si", "1a", 0.6904, 0.2077, 0.9383], ["Si", "1a", 0.8207, 0.4534, 0.5579], ["C", "1a", 0.0061, 0.6967, 0.9367], ["C", "1a", 0.0459, 0.3935, 0.182], ["C", "1a", 0.0567, 0.2511, 0.1627], ["C", "1a", 0.2843, 0.4428, 0.7346], ["C", "1a", 0.3087, 0.4495, 0.8745], ["C", "1a", 0.8175, 0.9513, 0.3822], ["C", "1a", 0.8189, 0.943, 0.2407], ["C", "1a", 0.8651, 0.6694, 0.9273]]}}, "notes_on_the_results": {"notes": ["DFT reaches this structure both by itself and after a learned potential has taken the relaxation's first steps. No distortion of lower symmetry was looked for, except any that an order of spins or orbitals brings, so the crystal may be unstable against one.", "The crystal's relaxation moved far from the starting structure.", "Through its 1 to 6 C, each La shares faces with 0 to 3 La, edges with 0 to 7 La, and corners with 4 to 10 La (La–C–La 73 to 173°). That count leaves out Si.", "The formation energy is relative to double hcp La, diamond Si and graphite.", "No lower state came from starting with parallel or opposed spins."]}, "run_times": {"relaxation_and_ground_state": ["The learned potential PET-MAD, first guess at the structure, which DFT may not use (32 atoms): 14 s on 4 vCPUs (AMD EPYC).", "r²SCAN single point, 18 runs: from 34 s to 3.0 min (both of those: 32 atoms, 48 k-points, spin-polarised, light settings) on 16 vCPUs, summing to 28 min.", "r²SCAN relaxation, 2 runs (32 atoms): 69 s (3×3×3 k-mesh, 9 steps) and 4.3 min (48 k-points, 14 steps) on 16 vCPUs (Intel Xeon).", "r²SCAN single point with band energies (32 atoms, 54 k-points, bands at 174 k-points): 91 s on 16 vCPUs (AMD EPYC).", "Together these used 9.4 vCPU-hours."]}}